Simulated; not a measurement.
{"formula": "SrMg6Ag4", "space_group": "P-6m2", "property": "plasma frequency and Fermi velocity", "method": {"name": "r²SCAN", "program": "The DFT code and BoltzTraP2 26.3.1", "known_error": "In our tests on 28 metals, its plasma frequencies missed the measured ones by 13% in the median and were mostly too high, most of all in the magnets Fe and FeSn, at 1.7 and 2.6 times the measured."}, "notes": ["BoltzTraP2 interpolated the bands from 1176 irreducible k-points. The sums over the Fermi surface are at 300 K, without spin–orbit coupling. The plasma frequency is Drude's, unscreened. All electrons are taken to have one mean free path λ, which isn't calculated. Correlations that make electrons heavier are left out."], "values": {"plasma_frequency_eV": 5.31, "rms_fermi_velocity_1e5_m_per_s": 7.0, "resistivity_times_mean_free_path_1e-16_ohm_m2": 13.0, "lowest_plasma_frequency_eV": 4.58, "highest_plasma_frequency_eV": 6.53, "resistivity_times_mean_free_path_along_best_axis_1e-16_ohm_m2": 9.65, "resistivity_times_mean_free_path_along_worst_axis_1e-16_ohm_m2": 15.8}, "structure": {"cell": {"a": 7.889, "c": 4.513}, "sites": [["Sr", "1a", 0, 0, 0], ["Mg", "3j", 0.5331, 0.4669, 0], ["Mg", "3k", 0.2031, 0.7969, 0.5], ["Ag", "1c", "1/3", "2/3", 0], ["Ag", "3k", 0.7926, 0.2074, 0.5]], "relaxed_in": "r²SCAN", "starting_structure": "a calculated one from the Alexandria database"}, "ground_state": {"method": "r²SCAN", "program": "dft", "energy_above_hull_meV_per_atom": 33, "magnetic_order": "none"}, "notes_on_the_results": {"notes": ["The plasma frequency is 4.58 eV in the ab plane and 6.53 along c, with a root mean square of 5.31. On their own k-mesh, these sums have 0.49 states per eV and atom at the Fermi level.", "The resistivity times λ is 15.8 × 10⁻¹⁶ Ω m² in the ab plane and 9.65 along c, with a harmonic mean of 13.0."]}, "run_times": {"this_property": ["r²SCAN single point with band energies (11 atoms, 225 k-points, bands at 42 k-points): 24 s on 4 vCPUs (AMD EPYC).", "r²SCAN single point with band energies, 8 runs (11 atoms, 225 k-points): from 13 s (bands at 96 k-points) to 47 s (bands at 1,176 k-points) on 16 vCPUs (AMD EPYC), summing to 3.3 min.", "BoltzTraP2, band interpolation and Boltzmann transport, 5 runs (11 atoms, 7 bands): from 7 s (42 irreducible k-points) to 17 s (1,176 irreducible k-points) on 4 vCPUs (AMD EPYC), summing to 52 s.", "Together these used 58 vCPU-minutes."]}}